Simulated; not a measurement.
{"formula": "Sr3Mg2Cu2Sb4", "space_group": "P-3m1", "property": "Mössbauer parameters", "of": {"nucleus": "121Sb"}, "method": {"name": "r²SCAN+rVV10", "program": "dft", "known_error": "In our tests its isomer shifts missed 16 measured ones by 0.5 mm/s on average, and its quadrupole couplings missed 83 measured ones of various elements, three of them Sb's, by 10% in the median."}, "notes": ["The parameters are for atoms at rest. Velocities are for the γ ray of 37.13 keV. The coupling is eQVzz, for the ground level's tabulated quadrupole moment Q of −543 mb (Stone, IAEA, INDC(NDS)-0833, 2021). A site's number counts its element's sites in the structure's order.", "The isomer shift is against InSb, from the density at the nucleus by a straight line that is fitted to the measured shifts of 16 sites. In our tests that line put InSb itself at +0.47 mm/s, and not at zero. How well it ranks similar crystals hasn't been tested.", "Spin–orbit coupling is left out, which can move the gradients at and beside Sb. In our tests it moved some heavy elements' by next to nothing, and Bi's in Bi₂Se₃ by over half.", "The remaining notes are on the crystal's structure and ground state.", "With spin–orbit coupling a gap in r²SCAN+rVV10 is usually too narrow, so it needn't be nearer the real one than the gap without."], "caution": "The crystal's structure or ground state is in some doubt; see the notes after the results.", "structure": {"cell": {"a": 4.58, "c": 16.632}, "sites": [["Sr", "1a", 0, 0, 0], ["Sr", "2c", 0, 0, 0.2612], ["Mg", "2d", "1/3", "2/3", 0.4408], ["Cu", "2d", "1/3", "2/3", 0.8687], ["Sb", "2d", "1/3", "2/3", 0.1305], ["Sb", "2d", "1/3", "2/3", 0.6158]], "relaxed_in": "r²SCAN+rVV10", "starting_structure": "a calculated one from the Alexandria database"}, "values": {"sites": {"Sb1": {"isomer_shift_mm_per_s": 1.93, "quadrupole_coupling_mm_per_s": 4.44, "Vzz_1e21_V_per_m2": -10.1, "asymmetry": 0, "Vzz_axis": "along c"}, "Sb2": {"isomer_shift_mm_per_s": 1.6, "quadrupole_coupling_mm_per_s": -2.27, "Vzz_1e21_V_per_m2": 5.18, "asymmetry": 0, "Vzz_axis": "along c (towards a neighbouring Mg)"}}, "mean_isomer_shift_mm_per_s": 1.76}, "ground_state": {"method": "r²SCAN+rVV10", "program": "dft", "energy_above_hull_meV_per_atom": 11, "magnetic_order": "none"}, "notes_on_the_results": {"notes": ["By Löwdin's projections, Sb1's valence shell holds 1.49 s and 4.12 p electrons, of which the p orbital along the axis of Vzz holds 1.45 electrons, and the two across it 1.33 each on average; Sb2's valence shell holds 1.63 s and 4.66 p electrons, of which the p orbital along the axis of Vzz holds 1.54 electrons, and the two across it 1.56 each on average. These counts move charge from anions to cations, so they compare only between sites with like neighbours, and to about 0.03 electron. In our tests an imbalance of under 0.2 electron followed the gradient poorly. In a few test crystals an s electron was worth about −19 mm/s of shift, and a p electron +1.", "The remaining notes are on the crystal's structure and ground state.", "In r²SCAN+rVV10, a gap as narrow as this crystal's is often half the real one, or less."]}, "run_times": {"this_property": ["r²SCAN+rVV10 single point with electric field gradients (11 atoms, 192 k-points): 22 s on 4 vCPUs (AMD EPYC).", "r²SCAN+rVV10 single point (11 atoms, 192 k-points): 32 s on 4 vCPUs (AMD EPYC).", "Together these used 3.6 vCPU-minutes."]}}